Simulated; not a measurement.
{"formula": "SiAs4Se8", "space_group": "F-43m", "property": "point defect", "of": {"defect": "As on Si's site"}, "method": {"name": "r²SCAN+rVV10 supercell at one k-point, searched from several starting structures in PBEsol, corrected for its size, and set against HSE06's band edges", "program": "VASP 6.6.1, with our DFT code for the band edges and the permittivity, and pydefect 0.10.1 for the correction"}, "notes": ["Charges from +1 to −1 were calculated, in a supercell of 52 atoms whose images lie 10.9 Å apart. There, at one mean-value k-point, away from Γ, VASP relaxed nine defect structures with PBEsol, and then, with r²SCAN+rVV10, the best at each charge that the defect held. A relaxation stops, often at its first step in the second functional, once it is predicted to gain under 4 meV more in the first or 8 meV in the second, and that gain is counted. One that runs out of steps may have up to 50 meV left. The size correction (after Kumagai and Oba) uses a static permittivity of 28."], "caution": "Some of these results are doubtful; see the notes after them.", "values": {"host_band_gap_eV": 1.03, "stable_charges": [1, -1], "transition_levels": [{"charges": "+1/-1", "above_valence_band_eV": 0.22, "below_conduction_band_eV": 0.81}], "formation_energy_with_fermi_level_at_valence_band_top_eV": {"+1": 0.1, "-1": 0.54}, "formation_energy_with_fermi_level_in_mid_gap_eV": 0.03, "growth_for_these_energies": {"favours_the_defect": "most", "chemical_potentials_from_elements_at_0_K_eV": {"As": -0.34, "Si": -1.51}, "in_equilibrium_with": ["the phases into which the crystal would decompose, in its place", "elemental Se", "solid As₂Se₃ from the Materials Project", "solid SiSe₂ (structure by analogy)"]}, "opposite_growth": {"chemical_potentials_from_elements_at_0_K_eV": {"As": 0.0, "Si": -1.06}, "in_equilibrium_with": ["the phases into which the crystal would decompose, in its place", "elemental As", "solid As₂Se₃ from the Materials Project", "solid SiSe₂ (structure by analogy)"], "adds_to_formation_energy_eV": 0.11}}, "structure": {"cell": {"a": 10.911}, "sites": [["Si", "4a", 0, 0, 0], ["As", "16e", 0.3853, 0.3853, 0.3853], ["Se", "16e", 0.1207, 0.1207, 0.1207], ["Se", "16e", 0.6193, 0.6193, 0.6193]], "relaxed_in": "r²SCAN+rVV10", "starting_structure": "a calculated one from the Open Quantum Materials Database"}, "ground_state": {"method": "r²SCAN+rVV10", "program": "our DFT code", "energy_above_hull_meV_per_atom": 49, "magnetic_order": "none"}, "notes_on_the_results": {"notes": ["Aligned by the mean electrostatic potential, HSE06's valence-band top lies 0.15 eV below r²SCAN+rVV10's, and its conduction-band bottom 0.18 eV above r²SCAN+rVV10's, whose gap is 0.69 eV with the supercell's settings. Unless it is said below, a deep level stays put while those edges move, so its depth changes by that edge's shift.", "The level (+1/−1) takes more than one electron at once (negative U), and there the charge 0 lies 0.21 eV higher by a hydrogen-like estimate.", "At a charge of +1, it has 4 Se at 2.35 Å, where Si had 4 Se at 2.28 Å. At a charge of −1, it has 3 Se at 2.40 to 2.46 Å, where Si had 4 Se at 2.28 Å (of which 1 Se is now 4.36 Å away), and lies 2.0 Å off the site.", "These energies put the crystal 49 meV per atom above its competing phases of other formulas, so it is taken as level with them, which narrows the chemical potentials' range or fixes them.", "With the Fermi level less than 0.49 eV below the conduction-band bottom its energy is below zero, so it would form until it had pushed the Fermi level back.", "At a charge of −1 it has moved so far that it is really an interstitial beside a vacancy. Only the nearest neighbours are listed, so longer bonds may be left out.", "The remaining notes are on the crystal's structure and ground state.", "At its size, the gap in r²SCAN+rVV10 is typically 20 to 40% too narrow, by our tests, and can be under half the real one."], "on_the_method": {"known_error": "This sort of defect wasn't checked systematically, but donors' levels deeper than 0.1 eV were 0.4 eV from measured ones on average, and anion vacancies' 0.6 eV; formation energies were 0.5 eV off for Schottky and Frenkel pairs, nearly all in halides, and a like calculation of neutral oxygen vacancies was 0.8 eV off."}}, "run_times": {"this_property": ["Our DFT code, r²SCAN single point, 2 runs (13 atoms): 17 s (5×5×5 k-mesh) and 18 s (3×3×3 k-mesh) on 4 vCPUs (Intel Xeon Platinum 8259CL).", "Our DFT code, r²SCAN single point with band energies, 2 runs (13 atoms, 4×4×4 k-mesh): 17 s (bands at 21 k-points) and 30 s (bands at 34 k-points) on 4 vCPUs.", "Our DFT code, HSE06 single point (13 atoms, 4×4×4 k-mesh): 64 s on 16 vCPUs (AMD EPYC).", "Our DFT code, r²SCAN single point with band energies (13 atoms, 4×4×4 k-mesh, bands at 4 k-points): 14 s on 4 vCPUs (AMD EPYC).", "Our DFT code, r²SCAN DFPT Γ-point phonons, permittivity and Born charges with their ground state (13 atoms, 4×4×4 k-mesh, 6×6×6 k-mesh for the density and further k-points of its own for the field's response): 80 s on 16 vCPUs (AMD EPYC).", "pydefect, finite-size charge corrections, 13 runs: 2 to 5 s each on 4 vCPUs, summing to 34 s.", "Its runs, timed or not, include those on the perfect crystal, and any on an element, but not those behind its hull of competing phases."]}}